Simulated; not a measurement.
{"material": "amorphous Hf₀.₆Zr₀.₄O₂ on GaAs", "family": "amorphous insulators on silicon, germanium and other cubic channels", "design": {"channel": "GaAs", "host": "Hf", "guest": "Zr", "share": 0.4, "nitrogen": 0}, "what": "one periodic stack of amorphous Hf₀.₆Zr₀.₄O₂ and GaAs(001), with two interfaces", "formula": "Ga48Hf25Zr17As40O96", "method": "A stack is periodic, with two abrupt interfaces on GaAs(001), and has no native oxide, interlayer, hydrogen or fixed charge. Both of the channel's faces end in Ga. The insulator has just enough extra anions to take the electrons of the faces' cut bonds. The insulator was melted and quenched between the faces by the learned potential PET-MAD, with every mass set to 25 u, under restraints that keep the channel whole, its back bonds free of anions, the anions apart and the film unpolarised. Then r²SCAN relaxed it for up to about eight steps at one k-point, with the channel's inner planes held, and lined up the two sides by the potentials at their atoms. The insulator's edges are medians over 6 cells of the glass alone, which PET-MAD quenched and r²SCAN relaxed. They are from PBE0 with 1/ε∞ of exact exchange, in one snapshot of PET-MAD's zero-point and 300 K vibrations. The channel's edges are HSE06's at r²SCAN's lattice, with the valence edge raised as spin–orbit coupling raises r²SCAN's. The code is our DFT code, but for the channel's lattice and spin–orbit shift and the glass's ε∞, which are VASP's.", "check_against_measurements": {"summary": "This method failed its check, against internal photoemission from one group on 12 channels and photoemission from seven groups on silicon. Between channels, a change in the insulator's conduction edge over the channel's valence edge was 0.68 eV off (root mean square), where 0.5 was allowed and predicting no change gives 0.70. A change of insulator was 0.69 eV off for electrons, against 0.64, and 0.87 for holes, against 0.92. Without silica, both were about twice as far off as predicting no change. Against internal photoemission, the conduction edges of insulators other than silica lay 0.5 eV too low on silicon, on average, and 0.5 eV too high on germanium. Barriers for holes were 0.7 eV too high on average, and Al₂O₃'s and HfO₂'s on silicon 0.9 to 2.3 eV too high. Nine of the alloy channels weren't compared, SiGe among them. The channel's gap, which the barrier for electrons subtracts, is unchecked, as are the density, the permittivity and the bonds.", "properties": {}}, "caveats": ["The potential feels no long-range field, and it sets where the ions near the interface end up, and so the interface's dipole. Melting eight pairs again in r²SCAN moved their mean barriers by up to 0.7 eV, and the standard errors leave that out.", "A stack has a gap if r²SCAN gives it over 0.3 eV at its one k-point. The others are averaged in, and the mean is unsound if they are the majority.", "By our own rule, a cell is partly crystallised if its cations' strongest Bragg peak is over half a perfect crystal's. Glassy ones have 0.15 to 0.4 of it, and some lie between.", "The hybrid's gaps of these glasses can miss those of real films by about 2 eV either way. Silica's is 9.9 eV against a measured 8.9 (Afanas'ev and Stesmans, 2000)."], "this_stack": {"electron_barrier_ev": 1.927, "hole_barrier_ev": 2.639, "r2scan_gap_at_one_k_point_ev": 1.849}, "mean_of_all_stacks": {"electron_barrier_ev": 1.793, "hole_barrier_ev": 2.772, "percent_with_a_gap": 100.0}, "partly_crystallised": false, "strongest_bragg_peak_of_the_cations": 0.24, "mean_atom_of_the_channel_faces": {"bonds_to_insulator_anions": 2.062, "bonds_to_insulator_cations": 0.062, "bonds_along_the_face": 0.0, "share_with_under_four_bonds": 0.0}, "largest_force_left_ev_angstrom": 0.082, "quench_ps": 13.8, "structure_from_learned_potential": {"lattice_angstrom": [[11.336, 0.0, 0.0], [0.0, 11.336, 0.0], [0.0, 0.0, 30.726]], "sites_fractional": [["Ga", 0.04, 0.0427, 0.4648], ["Ga", 0.2518, 0.2609, 0.4561], ["Ga", 0.9599, 0.4684, 0.4616], ["Ga", 0.2671, 0.7879, 0.4675], ["Ga", 0.4883, 0.9771, 0.4629], ["Ga", 0.7602, 0.2712, 0.4561], ["Ga", 0.4749, 0.472, 0.4651], ["Ga", 0.7475, 0.7718, 0.461], ["As", 0.1138, 0.3759, 0.4129], ["As", 0.3838, 0.1274, 0.4172], ["As", 0.1288, 0.8865, 0.4178], ["As", 0.3699, 0.6289, 0.423], ["As", 0.6169, 0.3799, 0.4128], ["As", 0.8809, 0.1274, 0.4183], ["As", 0.6194, 0.8775, 0.412], ["As", 0.8698, 0.63, 0.4195], ["Ga", 0.9997, 0.2473, 0.3676], ["Ga", 0.2549, 0.0049, 0.3699], ["Ga", 0.001, 0.7529, 0.3718], ["Ga", 0.2468, 0.5037, 0.3713], ["Ga", 0.5004, 0.2492, 0.3681], ["Ga", 0.7523, 0.0033, 0.3697], ["Ga", 0.495, 0.7438, 0.3699], ["Ga", 0.7483, 0.506, 0.3697], ["As", 0.125, 0.125, 0.3228], ["As", 0.375, 0.375, 0.3228], ["As", 0.125, 0.625, 0.3228], ["As", 0.375, 0.875, 0.3228], ["As", 0.625, 0.125, 0.3228], ["As", 0.875, 0.375, 0.3228], ["As", 0.625, 0.625, 0.3228], ["As", 0.875, 0.875, 0.3228], ["Ga", 0.0, 0.0, 0.2767], ["Ga", 0.25, 0.25, 0.2767], ["Ga", 0.0, 0.5, 0.2767], ["Ga", 0.25, 0.75, 0.2767], ["Ga", 0.5, 0.0, 0.2767], ["Ga", 0.75, 0.25, 0.2767], ["Ga", 0.5, 0.5, 0.2767], ["Ga", 0.75, 0.75, 0.2767], ["As", 0.125, 0.375, 0.2306], ["As", 0.375, 0.125, 0.2306], ["As", 0.125, 0.875, 0.2306], ["As", 0.375, 0.625, 0.2306], ["As", 0.625, 0.375, 0.2306], ["As", 0.875, 0.125, 0.2306], ["As", 0.625, 0.875, 0.2306], ["As", 0.875, 0.625, 0.2306], ["Ga", 0.0, 0.25, 0.1845], ["Ga", 0.25, 0.0, 0.1845], ["Ga", 0.0, 0.75, 0.1845], ["Ga", 0.25, 0.5, 0.1845], ["Ga", 0.5, 0.25, 0.1845], ["Ga", 0.75, 0.0, 0.1845], ["Ga", 0.5, 0.75, 0.1845], ["Ga", 0.75, 0.5, 0.1845], ["As", 0.125, 0.125, 0.1384], ["As", 0.375, 0.375, 0.1384], ["As", 0.125, 0.625, 0.1384], ["As", 0.375, 0.875, 0.1384], ["As", 0.625, 0.125, 0.1384], ["As", 0.875, 0.375, 0.1384], ["As", 0.625, 0.625, 0.1384], ["As", 0.875, 0.875, 0.1384], ["Ga", 0.0014, 0.9981, 0.092], ["Ga", 0.2484, 0.2516, 0.0931], ["Ga", 0.0078, 0.5011, 0.0889], ["Ga", 0.2498, 0.7496, 0.0908], ["Ga", 0.5017, 0.9943, 0.0912], ["Ga", 0.7458, 0.2559, 0.0952], ["Ga", 0.5067, 0.5015, 0.0915], ["Ga", 0.7522, 0.7473, 0.0884], ["As", 0.1343, 0.3687, 0.0405], ["As", 0.3737, 0.1265, 0.0499], ["As", 0.1307, 0.8824, 0.0422], ["As", 0.3795, 0.6234, 0.0447], ["As", 0.6391, 0.3806, 0.0447], ["As", 0.8596, 0.1218, 0.0531], ["As", 0.6238, 0.8725, 0.0414], ["As", 0.8858, 0.6235, 0.0395], ["Ga", 0.9811, 0.2381, 0.0079], ["Ga", 0.2635, 0.0083, 0.9973], ["Ga", 0.9777, 0.7912, 0.9975], ["Ga", 0.3112, 0.4545, 0.0002], ["Ga", 0.514, 0.2379, 0.0079], ["Ga", 0.7362, 0.0183, 0.9988], ["Ga", 0.4749, 0.7708, 0.996], ["Ga", 0.7937, 0.4644, 0.9941], ["Zr", 0.3674, 0.6377, 0.7824], ["Zr", 0.543, 0.233, 0.6299], ["O", 0.3536, 0.23, 0.8906], ["Hf", 0.1421, 0.4494, 0.8687], ["Zr", 0.201, 0.5206, 0.7067], ["O", 0.7813, 0.1084, 0.7591], ["O", 0.0489, 0.8916, 0.711], ["O", 0.9553, 0.7192, 0.7654], ["O", 0.0346, 0.9986, 0.5237], ["Zr", 0.6101, 0.1415, 0.7521], ["O", 0.1316, 0.2949, 0.9009], ["O", 0.638, 0.7442, 0.5073], ["O", 0.6598, 0.0913, 0.8318], ["O", 0.0375, 0.4527, 0.728], ["O", 0.0791, 0.8455, 0.8315], ["Hf", 0.25, 0.2248, 0.6694], ["Zr", 0.9162, 0.0208, 0.7243], ["O", 0.2868, 0.8427, 0.6591], ["Zr", 0.8454, 0.0955, 0.8253], ["Zr", 0.861, 0.633, 0.5987], ["Zr", 0.112, 0.8058, 0.6574], ["O", 0.227, 0.2791, 0.7347], ["O", 0.0149, 0.1044, 0.8785], ["O", 0.9798, 0.2022, 0.5695], ["O", 0.9034, 0.277, 0.801], ["O", 0.119, 0.4363, 0.8069], ["O", 0.7708, 0.0454, 0.9395], ["O", 0.973, 0.7066, 0.5538], ["O", 0.2506, 0.9471, 0.7586], ["O", 0.1475, 0.1612, 0.4867], ["Hf", 0.7019, 0.8993, 0.5419], ["O", 0.0113, 0.8855, 0.6146], ["O", 0.5091, 0.5736, 0.8785], ["O", 0.4995, 0.0542, 0.609], ["O", 0.8914, 0.3403, 0.9715], ["O", 0.4954, 0.8315, 0.8514], ["O", 0.7093, 0.2546, 0.5975], ["Zr", 0.9327, 0.9855, 0.9261], ["Hf", 0.0502, 0.342, 0.6128], ["O", 0.7359, 0.5279, 0.5723], ["Zr", 0.853, 0.1574, 0.6112], ["O", 0.7219, 0.7576, 0.5859], ["O", 0.6306, 0.3067, 0.7715], ["O", 0.3695, 0.5055, 0.7353], ["Hf", 0.3929, 0.9161, 0.9166], ["O", 0.2031, 0.674, 0.7509], ["O", 0.7161, 0.7857, 0.7956], ["O", 0.9646, 0.6621, 0.858], ["Zr", 0.7635, 0.3943, 0.7942], ["O", 0.5432, 0.961, 0.7631], ["O", 0.1724, 0.3213, 0.5615], ["Zr", 0.6783, 0.3619, 0.5428], ["O", 0.5614, 0.5032, 0.5162], ["O", 0.9243, 0.9559, 0.7874], ["O", 0.9554, 0.4309, 0.8859], ["O", 0.6064, 0.6391, 0.7026], ["Zr", 0.8736, 0.8006, 0.8251], ["O", 0.1812, 0.7404, 0.5156], ["O", 0.8368, 0.3894, 0.4891], ["Hf", 0.2131, 0.1352, 0.8801], ["O", 0.4059, 0.3286, 0.9769], ["O", 0.3936, 0.9146, 0.9832], ["O", 0.3432, 0.0952, 0.7017], ["Hf", 0.4072, 0.9842, 0.56], ["Hf", 0.3526, 0.6352, 0.8986], ["Hf", 0.1497, 0.1318, 0.5546], ["O", 0.5072, 0.5883, 0.6143], ["O", 0.0043, 0.5058, 0.5924], ["O", 0.173, 0.7213, 0.5986], ["Hf", 0.4281, 0.3742, 0.9107], ["O", 0.082, 0.6421, 0.6809], ["Hf", 0.834, 0.5642, 0.8886], ["O", 0.2789, 0.6753, 0.8365], ["O", 0.5582, 0.991, 0.5196], ["O", 0.5894, 0.313, 0.9055], ["O", 0.8574, 0.6406, 0.6617], ["O", 0.6105, 0.1423, 0.9758], ["O", 0.0024, 0.139, 0.9594], ["O", 0.7489, 0.8835, 0.708], ["Hf", 0.9265, 0.5952, 0.7195], ["O", 0.0181, 0.8194, 0.9345], ["O", 0.0758, 0.5087, 0.4981], ["O", 0.3184, 0.4581, 0.8676], ["Hf", 0.3797, 0.9155, 0.7065], ["Zr", 0.2795, 0.1251, 0.7696], ["Hf", 0.955, 0.2645, 0.9118], ["Hf", 0.606, 0.6904, 0.8467], ["O", 0.8427, 0.0592, 0.6658], ["O", 0.8772, 0.9137, 0.9874], ["O", 0.3348, 0.1567, 0.5468], ["O", 0.5492, 0.3683, 0.6716], ["O", 0.3572, 0.3639, 0.4898], ["O", 0.8535, 0.9458, 0.8663], ["Zr", 0.1147, 0.8203, 0.7692], ["Hf", 0.649, 0.1518, 0.9086], ["O", 0.5339, 0.8756, 0.6789], ["O", 0.4722, 0.7534, 0.9358], ["O", 0.6704, 0.2303, 0.5032], ["O", 0.8165, 0.89, 0.4957], ["O", 0.2975, 0.5356, 0.5668], ["O", 0.0306, 0.1479, 0.7341], ["Hf", 0.4921, 0.5293, 0.6806], ["O", 0.2266, 0.965, 0.5703], ["O", 0.1717, 0.3892, 0.6587], ["O", 0.3232, 0.593, 0.6627], ["O", 0.1408, 0.1642, 0.6261], ["Hf", 0.0639, 0.304, 0.7694], ["Hf", 0.0828, 0.8537, 0.5561], ["Zr", 0.6752, 0.9681, 0.6576], ["O", 0.4436, 0.146, 0.7888], ["O", 0.7444, 0.0013, 0.5937], ["Hf", 0.1229, 0.5857, 0.5492], ["O", 0.167, 0.1891, 0.8138], ["O", 0.7594, 0.7273, 0.8761], ["O", 0.2475, 0.0331, 0.9362], ["Hf", 0.4985, 0.0006, 0.8294], ["O", 0.5445, 0.6417, 0.7884], ["O", 0.8084, 0.2107, 0.8798], ["Hf", 0.1085, 0.7482, 0.8847], ["Zr", 0.6113, 0.7838, 0.74], ["O", 0.1571, 0.5923, 0.9071], ["O", 0.3258, 0.0123, 0.8511], ["O", 0.4169, 0.7739, 0.7434], ["Hf", 0.3464, 0.6789, 0.6064], ["O", 0.4533, 0.7922, 0.5729], ["O", 0.3518, 0.5204, 0.9478], ["O", 0.5248, 0.0289, 0.8969], ["O", 0.3629, 0.9049, 0.4917], ["O", 0.7629, 0.5434, 0.9451], ["Hf", 0.3468, 0.3434, 0.5568], ["O", 0.7281, 0.5118, 0.8413], ["O", 0.266, 0.7992, 0.9071], ["O", 0.5201, 0.3315, 0.5715], ["Hf", 0.5957, 0.6427, 0.5595], ["O", 0.8045, 0.499, 0.7478], ["O", 0.6128, 0.1238, 0.6843], ["O", 0.3657, 0.2771, 0.6256], ["O", 0.9122, 0.2939, 0.6451]]}, "structure_after_r2scan": {"lattice_angstrom": [[11.336, 0.0, 0.0], [0.0, 11.336, 0.0], [0.0, 0.0, 30.726]], "sites_fractional": [["Ga", 0.0369, 0.0374, 0.464], ["Ga", 0.2469, 0.2565, 0.4557], ["Ga", 0.9581, 0.4621, 0.4608], ["Ga", 0.2643, 0.7816, 0.4663], ["Ga", 0.4854, 0.9738, 0.4621], ["Ga", 0.7578, 0.2679, 0.4548], ["Ga", 0.4721, 0.4645, 0.465], ["Ga", 0.7462, 0.7667, 0.4605], ["As", 0.1124, 0.3738, 0.412], ["As", 0.3815, 0.125, 0.4171], ["As", 0.127, 0.8834, 0.4171], ["As", 0.3693, 0.6243, 0.423], ["As", 0.6153, 0.3782, 0.4123], ["As", 0.8793, 0.1241, 0.4179], ["As", 0.6188, 0.875, 0.412], ["As", 0.8702, 0.6272, 0.4197], ["Ga", 0.9977, 0.2448, 0.3673], ["Ga", 0.2533, 0.003, 0.3696], ["Ga", 0.9999, 0.7513, 0.3715], ["Ga", 0.2466, 0.5023, 0.3709], ["Ga", 0.4987, 0.2472, 0.3679], ["Ga", 0.7508, 0.0013, 0.3694], ["Ga", 0.4939, 0.7418, 0.3699], ["Ga", 0.7478, 0.5052, 0.3697], ["As", 0.125, 0.125, 0.3228], ["As", 0.375, 0.375, 0.3228], ["As", 0.125, 0.625, 0.3228], ["As", 0.375, 0.875, 0.3228], ["As", 0.625, 0.125, 0.3228], ["As", 0.875, 0.375, 0.3228], ["As", 0.625, 0.625, 0.3228], ["As", 0.875, 0.875, 0.3228], ["Ga", 0.0, 0.0, 0.2767], ["Ga", 0.25, 0.25, 0.2767], ["Ga", 0.0, 0.5, 0.2767], ["Ga", 0.25, 0.75, 0.2767], ["Ga", 0.5, 0.0, 0.2767], ["Ga", 0.75, 0.25, 0.2767], ["Ga", 0.5, 0.5, 0.2767], ["Ga", 0.75, 0.75, 0.2767], ["As", 0.125, 0.375, 0.2306], ["As", 0.375, 0.125, 0.2306], ["As", 0.125, 0.875, 0.2306], ["As", 0.375, 0.625, 0.2306], ["As", 0.625, 0.375, 0.2306], ["As", 0.875, 0.125, 0.2306], ["As", 0.625, 0.875, 0.2306], ["As", 0.875, 0.625, 0.2306], ["Ga", 0.0, 0.25, 0.1845], ["Ga", 0.25, 0.0, 0.1845], ["Ga", 0.0, 0.75, 0.1845], ["Ga", 0.25, 0.5, 0.1845], ["Ga", 0.5, 0.25, 0.1845], ["Ga", 0.75, 0.0, 0.1845], ["Ga", 0.5, 0.75, 0.1845], ["Ga", 0.75, 0.5, 0.1845], ["As", 0.125, 0.125, 0.1384], ["As", 0.375, 0.375, 0.1384], ["As", 0.125, 0.625, 0.1384], ["As", 0.375, 0.875, 0.1384], ["As", 0.625, 0.125, 0.1384], ["As", 0.875, 0.375, 0.1384], ["As", 0.625, 0.625, 0.1384], ["As", 0.875, 0.875, 0.1384], ["Ga", 0.0009, 0.9978, 0.0925], ["Ga", 0.2491, 0.2506, 0.0928], ["Ga", 0.009, 0.4987, 0.089], ["Ga", 0.2507, 0.7479, 0.0909], ["Ga", 0.5027, 0.9922, 0.0915], ["Ga", 0.746, 0.2554, 0.095], ["Ga", 0.5067, 0.5009, 0.0913], ["Ga", 0.753, 0.7452, 0.0887], ["As", 0.1337, 0.3652, 0.0399], ["As", 0.3752, 0.1241, 0.0501], ["As", 0.1306, 0.8818, 0.0434], ["As", 0.3767, 0.6185, 0.0443], ["As", 0.6388, 0.3793, 0.0444], ["As", 0.8566, 0.1172, 0.0534], ["As", 0.622, 0.8678, 0.0418], ["As", 0.8857, 0.6202, 0.0401], ["Ga", 0.9791, 0.2331, 0.0087], ["Ga", 0.2637, 0.0054, 0.9981], ["Ga", 0.977, 0.789, 0.9998], ["Ga", 0.3107, 0.4491, 0.9993], ["Ga", 0.5159, 0.2342, 0.0078], ["Ga", 0.7332, 0.0133, 0.999], ["Ga", 0.4729, 0.7648, 0.9962], ["Ga", 0.7956, 0.4593, 0.9945], ["Zr", 0.37, 0.6167, 0.7799], ["Zr", 0.5425, 0.2179, 0.6281], ["O", 0.3537, 0.2222, 0.8914], ["Hf", 0.1405, 0.4409, 0.8681], ["Zr", 0.2014, 0.5019, 0.7046], ["O", 0.7786, 0.0917, 0.7588], ["O", 0.048, 0.872, 0.7106], ["O", 0.957, 0.6992, 0.7652], ["O", 0.034, 0.988, 0.5226], ["Zr", 0.6079, 0.1238, 0.7502], ["O", 0.1313, 0.2871, 0.9003], ["O", 0.6362, 0.7363, 0.5065], ["O", 0.6591, 0.0767, 0.8334], ["O", 0.0377, 0.4356, 0.7274], ["O", 0.0777, 0.8274, 0.8303], ["Hf", 0.2472, 0.2069, 0.6676], ["Zr", 0.9145, 0.0016, 0.7241], ["O", 0.2853, 0.8198, 0.6585], ["Zr", 0.8423, 0.0808, 0.825], ["Zr", 0.8601, 0.6227, 0.5975], ["Zr", 0.1075, 0.7874, 0.6562], ["O", 0.2223, 0.2599, 0.7331], ["O", 0.0177, 0.0939, 0.8801], ["O", 0.9768, 0.1905, 0.5689], ["O", 0.9005, 0.263, 0.8005], ["O", 0.1185, 0.4186, 0.8066], ["O", 0.7649, 0.0307, 0.9391], ["O", 0.9707, 0.693, 0.5515], ["O", 0.2509, 0.9268, 0.7581], ["O", 0.1439, 0.1549, 0.4857], ["Hf", 0.6992, 0.8907, 0.5409], ["O", 0.0058, 0.8657, 0.6135], ["O", 0.5093, 0.5601, 0.8794], ["O", 0.4964, 0.0404, 0.6076], ["O", 0.8933, 0.3358, 0.9717], ["O", 0.4989, 0.8166, 0.8497], ["O", 0.7089, 0.2433, 0.5964], ["Zr", 0.9295, 0.9783, 0.9272], ["Hf", 0.0476, 0.3302, 0.6111], ["O", 0.7347, 0.5185, 0.571], ["Zr", 0.8515, 0.1453, 0.6112], ["O", 0.7206, 0.7482, 0.5856], ["O", 0.6276, 0.288, 0.7712], ["O", 0.3702, 0.4845, 0.7325], ["Hf", 0.3886, 0.909, 0.9174], ["O", 0.2048, 0.6539, 0.7492], ["O", 0.7179, 0.7645, 0.7938], ["O", 0.9629, 0.6509, 0.8599], ["Zr", 0.759, 0.3786, 0.7935], ["O", 0.5483, 0.9451, 0.7635], ["O", 0.1712, 0.3079, 0.5611], ["Zr", 0.6755, 0.3529, 0.5422], ["O", 0.5581, 0.4944, 0.5161], ["O", 0.9185, 0.9392, 0.7873], ["O", 0.9538, 0.421, 0.8855], ["O", 0.6051, 0.624, 0.7008], ["Zr", 0.8726, 0.7863, 0.8246], ["O", 0.1774, 0.7296, 0.5137], ["O", 0.8346, 0.3842, 0.4881], ["Hf", 0.2144, 0.1269, 0.8798], ["O", 0.4077, 0.3248, 0.9768], ["O", 0.3886, 0.9058, 0.9843], ["O", 0.3368, 0.075, 0.6999], ["Hf", 0.4038, 0.9725, 0.5586], ["Hf", 0.3515, 0.6278, 0.8969], ["Hf", 0.1483, 0.1193, 0.5534], ["O", 0.5068, 0.5788, 0.6135], ["O", 0.0033, 0.4944, 0.5916], ["O", 0.1711, 0.7086, 0.597], ["Hf", 0.4296, 0.368, 0.9101], ["O", 0.0818, 0.6238, 0.6799], ["Hf", 0.8306, 0.5517, 0.8883], ["O", 0.2863, 0.6595, 0.8334], ["O", 0.5558, 0.9821, 0.5188], ["O", 0.5896, 0.3023, 0.9049], ["O", 0.8586, 0.6255, 0.6609], ["O", 0.6116, 0.137, 0.9759], ["O", 0.9974, 0.132, 0.9605], ["O", 0.7496, 0.8659, 0.7067], ["Hf", 0.9264, 0.5772, 0.7186], ["O", 0.0189, 0.8158, 0.9368], ["O", 0.0759, 0.4931, 0.4978], ["O", 0.3159, 0.4473, 0.8673], ["Hf", 0.3774, 0.8965, 0.7051], ["Zr", 0.275, 0.1065, 0.768], ["Hf", 0.9558, 0.2554, 0.9118], ["Hf", 0.6053, 0.6733, 0.8451], ["O", 0.842, 0.0452, 0.6658], ["O", 0.8749, 0.9088, 0.989], ["O", 0.3321, 0.1447, 0.5457], ["O", 0.5516, 0.3534, 0.6696], ["O", 0.3544, 0.3563, 0.4894], ["O", 0.8571, 0.932, 0.8665], ["Zr", 0.1169, 0.7983, 0.7687], ["Hf", 0.6467, 0.1402, 0.9077], ["O", 0.5332, 0.8632, 0.6785], ["O", 0.4661, 0.746, 0.936], ["O", 0.6679, 0.2243, 0.5016], ["O", 0.8158, 0.8839, 0.4958], ["O", 0.2952, 0.5234, 0.5661], ["O", 0.0294, 0.1265, 0.7362], ["Hf", 0.4925, 0.5132, 0.6783], ["O", 0.2235, 0.9516, 0.5697], ["O", 0.1698, 0.3714, 0.6571], ["O", 0.3223, 0.5739, 0.6607], ["O", 0.1384, 0.1468, 0.6246], ["Hf", 0.062, 0.288, 0.7691], ["Hf", 0.0795, 0.841, 0.5544], ["Zr", 0.6767, 0.9515, 0.6566], ["O", 0.4398, 0.1265, 0.7865], ["O", 0.7431, 0.9906, 0.5931], ["Hf", 0.1217, 0.5738, 0.548], ["O", 0.1676, 0.1747, 0.8132], ["O", 0.7566, 0.714, 0.875], ["O", 0.2474, 0.027, 0.9369], ["Hf", 0.4974, 0.9854, 0.8294], ["O", 0.5456, 0.621, 0.787], ["O", 0.8096, 0.1957, 0.8805], ["Hf", 0.1026, 0.7422, 0.8866], ["Zr", 0.6114, 0.7671, 0.739], ["O", 0.1583, 0.5867, 0.9055], ["O", 0.3259, 0.0012, 0.852], ["O", 0.4188, 0.757, 0.7422], ["Hf", 0.3443, 0.6672, 0.6061], ["O", 0.4502, 0.7809, 0.572], ["O", 0.3491, 0.5142, 0.9468], ["O", 0.5221, 0.0164, 0.897], ["O", 0.3599, 0.8989, 0.4902], ["O", 0.7634, 0.5369, 0.9454], ["Hf", 0.3449, 0.3331, 0.5561], ["O", 0.7263, 0.4968, 0.8407], ["O", 0.2647, 0.7931, 0.9022], ["O", 0.5175, 0.3192, 0.5706], ["Hf", 0.5945, 0.6342, 0.5586], ["O", 0.8041, 0.4826, 0.7473], ["O", 0.6112, 0.1081, 0.6828], ["O", 0.3649, 0.2614, 0.6252], ["O", 0.912, 0.2809, 0.6451]]}, "definitions": "The barrier for holes is the channel's valence edge less the insulator's, and that for electrons is the insulator's conduction edge less the channel's. By our own rule, the glass's valence edge passes over one filled level for every 20 anions, which in oxides usually puts it 0.2 to 0.7 eV under the highest, and with nitrogen can put it further. Its conduction edge passes over up to as many empty levels that are spread over fewer than ten atoms.", "run_times": ["r²SCAN and HSE06 on the channel's crystal in our DFT code (8 atoms): 46 s on 16 vCPUs (Intel Xeon).", "melt, quench and vibrations of the glass with PET-MAD, 6 runs (99 atoms): 1,323 to 3,395 s each on 4 vCPUs (AMD EPYC, Intel Xeon).", "r²SCAN relaxation of the glass in our DFT code, 6 runs (99 atoms): 97 to 280 s each on 16 vCPUs (AMD EPYC, Intel Xeon).", "levels of the glass in our DFT code, once with HSE06 and twice with dielectric-dependent PBE0, 6 runs (99 atoms): 339 to 911 s each on 16 vCPUs (AMD EPYC, Intel Xeon).", "melt and quench of the insulator on the channel with PET-MAD, 10 runs (226 atoms): 552 to 1,544 s each on 16 vCPUs (AMD EPYC, Intel Xeon).", "r²SCAN relaxation of the stack in our DFT code, 10 runs (226 atoms): 315 to 813 s each on 16 vCPUs (AMD EPYC, Intel Xeon)."]}